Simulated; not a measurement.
{"formula": "In4Sb3As", "space_group": "P-43m", "property": "Raman spectrum", "method": {"name": "harmonic modes at Γ, from force constants by displacements in r²SCAN+rVV10", "program": "The DFT code, with our own scripts for the modes and their symmetries", "known_error": "In our tests on 8 metals, half of 23 measured Raman lines were met within 2.1%, but three were 13 to 15% off."}, "notes": ["Only a few kinds of bond are examined in naming a mode's motion, so it may also stretch others.", "The lines' areas aren't calculated.", "The k-points can move a metal's low modes far: in our tests a denser mesh raised one by half in one metal, and made a large imaginary one real in another.", "The values leave out spin–orbit coupling."], "caution": "Some of these results are doubtful; see the notes after them.", "values": {"lines_allowed_by_symmetry": 6, "strongest_line_cm-1": null, "strongest_line_percent_of_area": null, "strongest_line_efficiency_1e-9_per_cm_per_sr": null, "total_efficiency_1e-9_per_cm_per_sr": null, "lines": [{"frequency_cm-1": 41, "symmetry": "T2", "kinetic_energy_and_motion": "In 62%, Sb 24%"}, {"frequency_cm-1": 153, "symmetry": "A1", "kinetic_energy_and_motion": "In 100%"}, {"frequency_cm-1": 154, "symmetry": "T2", "kinetic_energy_and_motion": "Sb 83%; stretches In–Sb"}, {"frequency_cm-1": 157, "symmetry": "E", "kinetic_energy_and_motion": "In 100%"}, {"frequency_cm-1": 178, "symmetry": "T2", "kinetic_energy_and_motion": "Sb 50%, In 49%; stretches In–Sb"}, {"frequency_cm-1": 197, "symmetry": "T2", "kinetic_energy_and_motion": "As 67%, In 31%; stretches In–As"}], "optical_modes_by_where_symmetry_allows_them": {"Raman": "A1 + E", "Raman and infrared": "4T2", "neither Raman nor infrared": "2T1"}}, "structure": {"cell": {"a": 6.413}, "sites": [["In", "4e", 0.2413, 0.2413, 0.2413], ["Sb", "3c", 0, 0.5, 0.5], ["As", "1a", 0, 0, 0]], "relaxed_in": "r²SCAN+rVV10", "starting_structure": "an ordered model of a disordered alloy, made by putting other elements into a structure from the Materials Project or the Crystallography Open Database and relaxing it with the learned potential PET-OMat"}, "ground_state": {"method": "r²SCAN+rVV10", "program": "dft", "energy_above_hull_meV_per_atom": 15, "magnetic_order": "none"}, "notes_on_the_results": {"notes": ["In r²SCAN+rVV10 the crystal has no gap, so any laser would be in resonance.", "A separate calculation of its harmonic spectrum, by frozen waves, found no imaginary mode at its own wavevectors.", "The remaining notes are on the crystal's structure and ground state.", "The ground state's bands, in r²SCAN+rVV10, touch or overlap only slightly, and that functional can close a real gap."]}, "run_times": {"this_property": ["r²SCAN+rVV10 finite-difference Γ-point phonons with their ground state (8 atoms, 500 k-points): 2.1 min on 16 vCPUs (AMD EPYC)."]}}